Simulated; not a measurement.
{"formula": "MgZnSe2", "space_group": "I-42d", "property": "core-level binding energy in X-ray photoemission", "of": {"line": "Mg 2p3/2"}, "method": {"name": "HSE06 without the valence electrons' spin–orbit coupling, with a core electron taken out of one atom in a supercell of 64 atoms, and the valence electrons relaxed (ΔSCF)", "program": "dft", "known_error": "In our tests without moments, this calculation in HSE06 missed 25 measured lines of B to Ti by 0.45 eV on average, mostly on the low side."}, "notes": ["The hole leaves the supercell charged. The DFT code adds 0.35 eV for its periodic images, with the electrons' permittivity of 5.2 that it gives in r²SCAN.", "Counted from the valence band's top, an energy tells as much of that top as of the atom's charge, and a spectrum that is counted from the Fermi level would lie higher.", "The energies are the calculation's own, with no measured line to set their scale. In the supercell, the DFT code's search for a lower state of the electrons was off. Satellites, vibrations and surfaces are left out.", "The remaining notes are on the crystal's structure and ground state.", "The gap in r²SCAN+rVV10 is typically 20 to 30% too narrow, by our tests."], "structure": {"cell": {"a": 5.8, "c": 11.514}, "sites": [["Mg", "4a", 0, 0, 0], ["Zn", "4b", 0, 0, 0.5], ["Se", "8d", 0.2657, 0.25, 0.125]], "relaxed_in": "r²SCAN+rVV10", "starting_structure": "a calculated one from the Alexandria database"}, "values": {"binding_energy_from_the_valence_band_top_eV": 48.97, "counted_from": "the valence band's top"}, "ground_state": {"method": "r²SCAN+rVV10", "program": "dft", "energy_above_hull_meV_per_atom": 25, "magnetic_order": "none"}, "notes_on_the_results": {"notes": ["The same calculation in plain r²SCAN gives 50.70 eV. Part of that difference is the core's own, and alike in all of the element's crystals."]}, "run_times": {"this_property": ["HSE06 single point (8 atoms, 32 k-points): 13 s on 16 vCPUs (AMD EPYC).", "r²SCAN DFPT permittivity and Born charges with their ground state (8 atoms, 5×5×5 k-mesh, further k-points of its own for the field's response): 21 s on 16 vCPUs (AMD EPYC).", "pydefect, image-charge correction: 3 s on 4 vCPUs (AMD EPYC).", "HSE06 ΔSCF core-level binding energy from a ground state and a spin-polarised core-hole run (64 atoms, 4 k-points): 44 min on 32 vCPUs (Intel Xeon).", "r²SCAN+rVV10 single point (8 atoms, 32 k-points): 8 s on 4 vCPUs (AMD EPYC).", "r²SCAN single point (8 atoms, 32 k-points): 9 s on 4 vCPUs (AMD EPYC).", "r²SCAN ΔSCF core-level binding energy from a ground state and a spin-polarised core-hole run (64 atoms, 4 k-points): 1.9 min on 16 vCPUs (AMD EPYC).", "Together these used 24 vCPU-hours."]}}